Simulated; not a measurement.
{"material": "Ag(001) on Pt₂Si(100) (ThH₂ structure)", "family": "metal films on silicides and a germanide", "design": {"metal": "Ag(001)", "substrate": "Pt2Si(100)"}, "interface": "Ag(001) on Pt₂Si(100) (ThH₂ structure)", "metal_structure": "fcc", "model": "A clean film on a clean face, at 0 K. It is strained to a common cell with at least six of its atoms to a layer, and never to a smaller one or a multiple of that, even where the two lattices match, so it usually meets the face at many different sites. The work of adhesion is the work to part them, or twice the metal's surface energy if that is less. The contact angle follows from it by the Young–Dupré equation.", "method": "r²SCAN+rVV10 with PAW at 450 eV, in the DFT code. The learned potential PET-MAD searched for the face's reconstruction and the film's placing, and DFT relaxed the lowest that it found, with the ceramic's lower half held and the film's outer layers rigid. There is no dipole correction. Each material's crystal and surface energy, and an insulator's band edges, were calculated once beforehand, and aren't among this design's timed runs.", "check_against_measurements": {"summary": "No measurement of wetting was found for these crystals, so the values are unchecked. On insulating oxides and halides, the same method's changes were 0.73 J/m² off, against 0.84 for predicting none.", "properties": {}}, "known_limit": "The work to part is the strained film's, while the metal's surface energy is the unstrained one. The contact angle, the cap on the work of adhesion and any interface energy therefore mix the two, and may be biased where the strain changes the film's area by over 5%, as it does in this cell. The size of that bias wasn't calculated.", "work_of_adhesion_J_per_m2": 2.46, "work_to_part_J_per_m2": 2.46, "work_to_part_before_sides_relax_J_per_m2": 2.64, "work_to_part_by_PET_MAD_J_per_m2": 2.02, "given_back_as_sides_relax_J_per_m2": {"film": 0.07, "ceramic": 0.11}, "contact_angle_degrees": 26, "metal_surface_energy_J_per_m2": 1.29, "ceramic_surface_energy_mean_of_both_faces_J_per_m2": 2.01, "first_layer_above_highest_ceramic_atom_angstrom": 2.16, "first_layer_to_nearest_ceramic_atom": {"Ag–Pt": {"least_angstrom": 2.76, "mean_angstrom": 2.9, "film_atoms": 8, "film_atoms_near_the_least": 7, "near_means_within_angstrom": 0.35}, "Ag–Si": {"least_angstrom": 2.46, "mean_angstrom": 3.26, "film_atoms": 8, "film_atoms_near_the_least": 3, "near_means_within_angstrom": 0.35}}, "in_the_top_angstrom_of_a_cell_of_the_bare_face": "1 Si and 2 Pt", "area_angstrom2": 70.0, "film_principal_strains": [0.0294, 0.024], "angle_as_laid_between_film_shortest_in_plane_bond_and_face_shortest_repeat_degrees": 0.0, "k_mesh": [4, 2, 1], "crystals": ["Pt₂Si is indexed in I4/mmm, with a = 3.935 Å, c = 5.933 Å, as DFT relaxed it. It started from the Crystallography Open Database's entry 1539010, which PET-MAD relaxed first."], "structure_relaxed_by_PET_MAD": {"cell_angstrom": [[0.0, 5.933, 0.0], [-11.804, 0.0, 0.0], [0.0, 0.0, 27.296]], "elements": ["Pt", "Pt", "Pt", "Pt", "Pt", "Pt", "Si", "Si", "Si", "Pt", "Pt", "Pt", "Pt", "Pt", "Pt", "Si", "Si", "Si", "Pt", "Pt", "Pt", "Pt", "Pt", "Pt", "Si", "Si", "Si", "Pt", "Pt", "Pt", "Pt", "Pt", "Pt", "Si", "Si", "Si", "Pt", "Pt", "Pt", "Pt", "Pt", "Pt", "Si", "Si", "Si", "Ag", "Ag", "Ag", "Ag", "Ag", "Ag", "Ag", "Ag", "Ag", "Ag", "Ag", "Ag", "Ag", "Ag", "Ag", "Ag", "Ag", "Ag", "Ag", "Ag", "Ag", "Ag", "Ag", "Ag", "Ag", "Ag", "Ag", "Ag", "Ag", "Ag", "Ag", "Ag"], "positions_angstrom": [[-5.905, 4.548, 5.615], [-1.97, 4.548, 5.615], [-9.839, 4.548, 5.615], [-5.905, 1.379, 5.616], [-1.97, 1.379, 5.616], [-9.839, 1.379, 5.616], [-7.872, 5.931, 5.5], [-3.938, 5.931, 5.5], [-0.003, 5.931, 5.5], [-7.871, 1.495, 7.544], [-3.936, 1.495, 7.544], [-0.002, 1.495, 7.544], [-7.871, 4.436, 7.544], [-3.936, 4.436, 7.544], [-0.002, 4.436, 7.544], [-5.904, 2.966, 7.466], [-1.969, 2.966, 7.466], [-9.838, 2.966, 7.466], [-5.902, 4.45, 9.503], [-1.967, 4.45, 9.503], [-9.836, 4.45, 9.503], [-5.902, 1.483, 9.503], [-1.967, 1.483, 9.503], [-9.836, 1.483, 9.503], [-7.869, 0.0, 9.503], [-3.935, 0.0, 9.503], [0.0, 0.0, 9.503], [-7.882, 1.489, 11.482], [-3.921, 1.489, 11.482], [0.001, 1.516, 11.451], [-7.884, 4.436, 11.483], [-3.922, 4.436, 11.483], [-0.0, 4.412, 11.452], [-5.902, 2.964, 11.578], [-1.975, 2.965, 11.597], [-9.829, 2.965, 11.598], [-5.904, 4.492, 13.49], [-1.926, 4.474, 13.554], [-9.882, 4.473, 13.556], [-5.904, 1.434, 13.49], [-1.927, 1.452, 13.552], [-9.88, 1.451, 13.555], [-7.873, 5.93, 13.433], [-3.936, 5.93, 13.434], [-0.002, 5.932, 13.296], [-8.774, 2.956, 15.664], [-5.902, 2.958, 15.809], [-3.032, 2.954, 15.663], [-11.806, 2.938, 15.304], [-8.841, 5.919, 15.828], [-5.899, 5.923, 15.895], [-2.959, 5.918, 15.827], [-11.8, 5.898, 15.784], [-10.35, 4.386, 17.714], [-7.398, 4.419, 17.781], [-4.402, 4.418, 17.781], [-1.451, 4.387, 17.713], [-10.353, 1.506, 17.709], [-7.4, 1.487, 17.78], [-4.4, 1.487, 17.78], [-1.447, 1.506, 17.708], [-8.851, 2.948, 19.759], [-5.9, 2.948, 19.759], [-2.949, 2.948, 19.759], [-11.802, 2.948, 19.759], [-8.851, 5.915, 19.759], [-5.9, 5.915, 19.759], [-2.949, 5.915, 19.759], [-11.802, 5.915, 19.759], [-10.326, 4.431, 21.796], [-7.375, 4.431, 21.796], [-4.424, 4.431, 21.796], [-1.473, 4.431, 21.796], [-10.326, 1.465, 21.796], [-7.375, 1.465, 21.796], [-4.424, 1.465, 21.796], [-1.473, 1.465, 21.796]]}, "structure_relaxed_by_DFT": {"cell_angstrom": [[0.0, 5.933, 0.0], [-11.804, 0.0, 0.0], [0.0, 0.0, 27.296]], "elements": ["Pt", "Pt", "Pt", "Pt", "Pt", "Pt", "Si", "Si", "Si", "Pt", "Pt", "Pt", "Pt", "Pt", "Pt", "Si", "Si", "Si", "Pt", "Pt", "Pt", "Pt", "Pt", "Pt", "Si", "Si", "Si", "Pt", "Pt", "Pt", "Pt", "Pt", "Pt", "Si", "Si", "Si", "Pt", "Pt", "Pt", "Pt", "Pt", "Pt", "Si", "Si", "Si", "Ag", "Ag", "Ag", "Ag", "Ag", "Ag", "Ag", "Ag", "Ag", "Ag", "Ag", "Ag", "Ag", "Ag", "Ag", "Ag", "Ag", "Ag", "Ag", "Ag", "Ag", "Ag", "Ag", "Ag", "Ag", "Ag", "Ag", "Ag", "Ag", "Ag", "Ag", "Ag"], "positions_angstrom": [[-5.905, 4.548, 5.615], [-1.97, 4.548, 5.615], [-9.839, 4.548, 5.615], [-5.905, 1.379, 5.616], [-1.97, 1.379, 5.616], [-9.839, 1.379, 5.616], [-7.872, 5.931, 5.5], [-3.938, 5.931, 5.5], [-0.003, 5.931, 5.5], [-7.871, 1.495, 7.544], [-3.936, 1.495, 7.544], [-0.002, 1.495, 7.544], [-7.871, 4.436, 7.544], [-3.936, 4.436, 7.544], [-0.002, 4.436, 7.544], [-5.904, 2.966, 7.466], [-1.969, 2.966, 7.466], [-9.838, 2.966, 7.466], [-5.902, 4.45, 9.503], [-1.967, 4.45, 9.503], [-9.836, 4.45, 9.503], [-5.902, 1.483, 9.503], [-1.967, 1.483, 9.503], [-9.836, 1.483, 9.503], [-7.869, 0.0, 9.503], [-3.935, 0.0, 9.503], [0.0, 0.0, 9.503], [-7.886, 1.495, 11.473], [-3.921, 1.495, 11.473], [-0.001, 1.522, 11.436], [-7.886, 4.428, 11.471], [-3.921, 4.428, 11.472], [-0.001, 4.402, 11.434], [-5.904, 2.961, 11.557], [-1.976, 2.962, 11.586], [-9.832, 2.962, 11.586], [-5.905, 4.504, 13.444], [-1.928, 4.489, 13.508], [-9.881, 4.488, 13.51], [-5.905, 1.409, 13.442], [-1.93, 1.428, 13.507], [-9.879, 1.428, 13.508], [-7.874, 5.925, 13.4], [-3.936, 5.925, 13.401], [-0.003, 5.927, 13.256], [-8.798, 2.953, 15.612], [-5.901, 2.952, 15.734], [-3.004, 2.953, 15.615], [-11.805, 2.95, 15.245], [-8.865, 5.918, 15.778], [-5.9, 5.919, 15.845], [-2.938, 5.918, 15.778], [-11.802, 5.913, 15.712], [-10.356, 4.385, 17.611], [-7.399, 4.412, 17.679], [-4.403, 4.412, 17.68], [-1.446, 4.385, 17.611], [-10.357, 1.517, 17.61], [-7.4, 1.491, 17.68], [-4.402, 1.491, 17.68], [-1.445, 1.516, 17.61], [-8.851, 2.952, 19.609], [-5.9, 2.952, 19.609], [-2.949, 2.952, 19.609], [-11.802, 2.952, 19.609], [-8.851, 5.918, 19.609], [-5.9, 5.918, 19.609], [-2.949, 5.918, 19.609], [-11.802, 5.918, 19.609], [-10.326, 4.435, 21.646], [-7.375, 4.435, 21.646], [-4.424, 4.435, 21.646], [-1.474, 4.435, 21.646], [-10.326, 1.468, 21.646], [-7.375, 1.468, 21.646], [-4.424, 1.468, 21.646], [-1.474, 1.468, 21.646]]}, "run_times": ["search of a film's placings with PET-MAD (77 atoms): 53 s on 16 vCPUs (AMD EPYC).", "r²SCAN+rVV10 relaxation of a slab, 5 runs (32 to 77 atoms): 23 to 125 s each on 16 vCPUs (AMD EPYC, Intel Xeon)."]}